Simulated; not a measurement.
{"reaction": "RuCpH(CO)2 → RuCp(CO)2 + H", "what": "Loss of H from dicarbonyl(cyclopentadienyl)hydridoruthenium as a radical, in the gas", "ligands": {"Cp": "cyclopentadienyl", "CO": "carbonyl"}, "about": "Each species is calculated as one uncharged molecule in vacuum, in its lowest form found, whatever its form in a real solid, liquid or vapour. Molecules are chosen to fill series, and some have never been made.", "series": ["Loss of X from RuCp(CO)2X as a radical, in the gas"], "method": {"program": "The DFT code, in Gaussian basis sets, with all electrons and scalar relativity (X2C).", "structures": "Shapes, conformers and spins were searched with the learned potential OrbMol-v2. The lowest few of each spin were then relaxed in PBE0-D3(BJ), which also gave the harmonic vibrations. That used x2c-TZVPPall on C and H, and the energies' basis on other atoms.", "energies": "Single points on those structures, each with a search for lower electronic states, in x2c-TZVPPall (quadruple zeta from K on) with added diffuse functions, and with no counterpoise correction. Open shells are unrestricted, and so is a singlet where that lowers it. Each species has the spin that is lowest in ωB97M-V, which is the main method. ωB97M(2) is a double hybrid. Its second-order term can fail badly for a partly filled d shell, above all in the first row.", "CCSD(T)": "On restricted Hartree–Fock orbitals, in x2c-TZVPPall, plus MP2's change on going to x2c-QZVPPall with added diffuse functions. Hf to Hg instead have cc-pwCVTZ-PP and cc-pwCVQZ-PP, with core potentials. The valence is correlated, with any shells just under it, and the rest is frozen. It isn't extrapolated to a complete basis.", "thermal_terms": "An ideal gas at 1 bar, of rigid rotors with PBE0-D3(BJ)'s unscaled harmonic vibrations. The entropy of modes under about 100 cm⁻¹ is damped by Grimme's formula. Only one conformer counts, so entropies and free energies of floppy molecules are rough. All the methods share these terms, and the spin–orbit shift.", "charges_and_bond_orders": "Intrinsic charges and spin populations come from the DFT code's own form of intrinsic atomic orbitals, and bond orders are Wiberg–Mayer indices in similar orbitals.", "spin_orbit_coupling": "Its shift is that of self-consistent two-component PBE0, in a triple-zeta basis with spin–orbit core potentials on heavy atoms. A light degenerate radical has its first-order lowering instead, and a free F, Cl or Br atom has its hydride's shift plus that lowering (an atom's from the DFT code's built-in PBE atom)."}, "check_against_measurements": "This reaction counts as unchecked, as the check had too few cases like it. On 30 measured transition metals' bond enthalpies (nearly all to F, Cl or methyl, and none of them to Zr or Hf), ωB97M-V is off by a mean of 18 kJ/mol (4.8%), and passes the marks that were set beforehand.", "check_of_the_search": "Of 139 random reactions that were searched again, with 2.5 times the effort and other random starts, 0 of 263 species and 2 of 32 saddles came out over 4 kJ/mol lower. The largest fall in a barrier was 41 kJ/mol (13%). The reaction enthalpies moved by a mean of 0.1 kJ/mol (0.04%). That leaves out 1 whose repeat hadn't ended.", "products_less_reactants": {"enthalpy_at_298_K_kJ_per_mol": {"ωB97M-V": 313.5, "PBE0-D3(BJ)": 303.3, "r²SCAN-D4": 308.9, "ωB97M(2)": 320.2, "CCSD(T)": 321.3}, "agreement": "The 5 values agree on its sign. They span 18 kJ/mol, or 6% of ωB97M-V's.", "its_parts_kJ_per_mol": {"ωB97M-V electronic energy": 330.6, "spin–orbit shift": -0.2, "PBE0-D3(BJ) zero-point energy": -22.8, "heating to 298 K": 5.9}, "PBE0-D3(BJ)_entropy_at_298_K_J_per_mol_K": 119, "ωB97M-V_Gibbs_energy_at_1_bar_kJ_per_mol": {"298 K": 278, "500 K": 253, "700 K": 228}, "D3(BJ)_dispersion's_part_of_PBE0's_value_kJ_per_mol": 3.4}, "the_broken_bond_in_PBE0-D3(BJ)": {"ligand": "H", "distances_Å": {"Ru–H": 1.588}, "bond_order": 0.69, "relaxed_force_constant_N_per_m": 251, "ligand's_intrinsic_charge_e": -0.11, "ligand's_Bader_charge_e": -0.13, "electronic_energy_to_part_the_unrelaxed_fragments_kJ_per_mol": 322, "their_relaxation_afterwards_kJ_per_mol": {"the rest": -2, "the ligand": 0}}, "ceilings_on_the_rate": {"method": "A rough ceiling, as no path was searched: the equilibrium constant, times the rate at which the two products would rejoin if every collision of hard spheres 5 Å across did so, and at most kT/h. A barrier to rejoining, a change of spin or the need to line up makes the real rate lower, perhaps by powers of ten. It's the forward rate alone, in the high-pressure limit, so a small molecule at a reactor's pressure can be far slower, and a surface far faster. The rates aren't checked against measurements, and an error of 10 kJ/mol changes one 8-fold at 300 °C. The methods share their entropies, whose error can be tenfold too, and isn't in the spread.", "200 °C": {"log10_of_the_rate_per_s": {"ωB97M-V": -17.7, "PBE0-D3(BJ)": -16.6, "r²SCAN-D4": -17.2, "ωB97M(2)": -18.5, "CCSD(T)": -18.6}, "spread_across_methods_in_powers_of_ten": 2.0, "in_ωB97M-V": {"set_by": "the products' parting", "ΔH_kJ_per_mol": 316, "log10_of_the_prefactor_of_exp(−ΔH/RT)_per_s": 17.1}}, "300 °C": {"log10_of_the_rate_per_s": {"ωB97M-V": -11.7, "PBE0-D3(BJ)": -10.8, "r²SCAN-D4": -11.3, "ωB97M(2)": -12.3, "CCSD(T)": -12.4}, "spread_across_methods_in_powers_of_ten": 1.6, "in_ωB97M-V": {"set_by": "the products' parting", "ΔH_kJ_per_mol": 317, "log10_of_the_prefactor_of_exp(−ΔH/RT)_per_s": 17.1}}, "400 °C": {"log10_of_the_rate_per_s": {"ωB97M-V": -7.5, "PBE0-D3(BJ)": -6.7, "r²SCAN-D4": -7.1, "ωB97M(2)": -8.0, "CCSD(T)": -8.1}, "spread_across_methods_in_powers_of_ten": 1.4, "in_ωB97M-V": {"set_by": "the products' parting", "ΔH_kJ_per_mol": 317, "log10_of_the_prefactor_of_exp(−ΔH/RT)_per_s": 17.2}}}, "species": [{"species": "RuCpH(CO)2", "name": "dicarbonyl(cyclopentadienyl)hydridoruthenium", "formula": "C7H6O2Ru", "spin": "singlet", "spins_tried": ["singlet", "triplet", "quintet"], "starts_relaxed": {"by the learned potential": 38, "by DFT, until clearly higher": 6}, "in_PBE0-D3(BJ)": {"bonds_to_the_centre": [{"ligand": "Cp", "count": 1, "binds": "by 5 of its 5 possible donor atoms", "distances_Å": {"Ru–C": [2.256, 2.257, 2.26, 2.271, 2.273]}, "sum_of_those_bonds'_orders": 1.09, "ligand's_intrinsic_charge_e": -0.3}, {"ligand": "H", "count": 1, "distances_Å": {"Ru–H": 1.588}, "bond_order": 0.69, "relaxed_force_constant_N_per_m": 251, "ligand's_intrinsic_charge_e": -0.11}, {"ligand": "CO", "count": 2, "distances_Å": {"Ru–C": 1.856}, "bond_order": 1.08, "relaxed_force_constant_N_per_m": 353, "ligand's_intrinsic_charge_e": -0.07}], "angles_degrees": {"C–Ru–C": [90], "C–Ru–Cp": [131], "C–Ru–H": [84], "Cp–Ru–H": [121]}, "centre's_charge_e": {"intrinsic": 0.55, "Bader": 0.7}, "dipole_moment_D": 3.47, "highest_filled_level_eV": -6.78, "orbital_gap_eV": 6.06, "zero_point_energy_kJ_per_mol": 289.3, "entropy_at_298_K_J_per_mol_K": 401, "strongest_harmonic_infrared_bands_[cm⁻¹,km/mol]": [[547, 76], [759, 86], [2074, 991], [2094, 53], [2129, 838]], "atoms_Å": "Ru 0.000 0.000 0.000; C 0.838 -2.060 -0.401; C 1.260 -1.649 0.887; C 0.095 -1.503 1.702; C -1.032 -1.806 0.912; C -0.576 -2.144 -0.400; H 1.481 -2.252 -1.245; H 2.280 -1.505 1.204; H 0.083 -1.213 2.741; H -2.060 -1.789 1.238; H -1.194 -2.443 -1.231; H 0.749 0.513 -1.303; C -1.421 0.981 -0.681; O -2.302 1.571 -1.111; C 0.705 1.540 0.760; O 1.155 2.480 1.231"}}, {"species": "RuCp(CO)2", "name": "dicarbonyl(cyclopentadienyl)ruthenium", "formula": "C7H5O2Ru", "spin": "doublet", "⟨S²⟩_in_ωB97M-V": 0.754, "spins_tried": ["doublet", "quartet"], "starts_relaxed": {"by the learned potential": 30, "by DFT, until clearly higher": 2}, "in_PBE0-D3(BJ)": {"bonds_to_the_centre": [{"ligand": "Cp", "count": 1, "binds": "by 5 of its 5 possible donor atoms", "distances_Å": {"Ru–C": [2.25, 2.25, 2.255, 2.255, 2.285]}, "sum_of_those_bonds'_orders": 1.26, "ligand's_intrinsic_charge_e": -0.31}, {"ligand": "CO", "count": 2, "distances_Å": {"Ru–C": 1.868}, "bond_order": 1.11, "relaxed_force_constant_N_per_m": 325, "ligand's_intrinsic_charge_e": -0.11}], "angles_degrees": {"C–Ru–C": [91], "C–Ru–Cp": [130]}, "centre's_charge_e": {"intrinsic": 0.53, "Bader": 0.66}, "centre's_intrinsic_spin_population": 0.71, "dipole_moment_D": 3.28, "highest_filled_level_eV": -5.73, "orbital_gap_eV": 3.01, "zero_point_energy_kJ_per_mol": 266.5, "entropy_at_298_K_J_per_mol_K": 405, "strongest_harmonic_infrared_bands_[cm⁻¹,km/mol]": [[534, 51], [561, 33], [821, 57], [2054, 1095], [2112, 932]], "atoms_Å": "Ru 0.000 0.000 0.000; C 1.070 -0.689 1.898; C -0.329 -0.823 2.074; C -0.803 -1.778 1.120; C 0.298 -2.203 0.345; C 1.460 -1.513 0.815; H 1.719 -0.037 2.462; H -0.925 -0.329 2.824; H -1.821 -2.116 1.014; H 0.270 -2.922 -0.457; H 2.464 -1.635 0.439; C 0.510 0.172 -1.789; O 0.810 0.211 -2.893; C -1.561 0.971 -0.332; O -2.553 1.508 -0.528"}}, {"species": "H", "name": "hydrogen atom", "formula": "H", "smiles": "[H]", "spin": "doublet", "⟨S²⟩_in_ωB97M-V": 0.75}], "run_times": ["search over shapes, conformers and spins, with the learned potential OrbMol-v2, 2 runs (15 to 16 atoms): 110 to 126 s each on 4 vCPUs (AMD EPYC).", "PBE0-D3(BJ) relaxations and vibrations, in the DFT code, 2 runs (15 to 16 atoms): 541 to 591 s each on 8 vCPUs (AMD EPYC).", "single points in four functionals, with PBE0's charges and bond orders, in the DFT code, 2 runs (15 to 16 atoms): 127 to 165 s each on 8 vCPUs (AMD EPYC).", "PBE0-D3(BJ) relaxations and vibrations, in the DFT code (1 atoms): 4 s on 4 vCPUs (Intel Xeon).", "single points in four functionals, with PBE0's charges and bond orders, in the DFT code (1 atoms): 7 s on 4 vCPUs (Intel Xeon).", "PBE0 single points without and with spin–orbit coupling, in the DFT code, 2 runs (15 to 16 atoms): 12 to 89 s each on 8 vCPUs (AMD EPYC).", "CCSD(T) in a triple-zeta basis, and MP2 in a quadruple-zeta one, in the DFT code (16 atoms): 539 s on 16 vCPUs (AMD EPYC).", "CCSD(T) in a triple-zeta basis, and MP2 in a quadruple-zeta one, in the DFT code (15 atoms): 57 s on one H200.", "PBE0 single points without and with spin–orbit coupling, in the DFT code (1 atoms): 3 s on 4 vCPUs (AMD EPYC).", "CCSD(T) in a triple-zeta basis, and MP2 in a quadruple-zeta one, in the DFT code (1 atoms): 2 s on 4 vCPUs (AMD EPYC).", "PBE0-D3(BJ) single points of the two unrelaxed fragments, in the DFT code (15 atoms): 17 s on 4 vCPUs (AMD EPYC)."]}